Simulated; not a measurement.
{"formula": "LiHg", "space_group": "Pm-3m", "property": "orbital make-up of the electronic states", "method": {"name": "r²SCAN, with Löwdin's projections of the states", "program": "our DFT code", "known_error": "In our tests on 61 crystals, our DFT code and VASP agreed within 0.05 eV on a centre and 1 point on a share nine times in ten, but another choice of orbitals often changes a share by 10 to 60% of itself, and typically moves a centre by 0.1 eV, or by 0.3 for an early metal's d and 0.7 for a metal's p."}, "notes": ["Our DFT code projects the states on free atoms' orbitals, made orthogonal by Löwdin's method, and our own script averages over energy, so counts and shares are approximate.", "A shell's centre is the mean energy of the middle 80% of its filled states, over all its element's atoms, and its marks are the means around their 10% and 90% points. Its count includes its share of the bonds, so a formally empty shell has one too.", "Energies are from the Fermi level, and states are counted down to −17 eV. A shell may have gaps between its marks, so its centre is a mean and needn't be a level. Weight in a distant band can pull a mark far out, and the centre too.", "Densities of states are of both spins, and are converged to about 5%, except beside narrow peaks and in dips. Those at the Fermi level are averaged over about 0.1 eV, so beside a steep edge they take in its tail.", "These states are calculated without spin–orbit coupling, which would split Hg 5d."], "caution": "Some of these results are doubtful; see the notes after them.", "values": {"filled_shells": {"Hg 5d": {"electrons_per_atom": 10.0, "centre_eV": -7.66, "lower_mark_eV": -8.2, "upper_mark_eV": -7.1}}, "states_at_the_fermi_level_per_eV_per_atom": 0.29, "mean_states_per_eV_per_atom_in_ranges_from_the_fermi_level": {"−1.5 to 0 eV": 0.29, "−0.3 to 0 eV": 0.3, "0 to 0.3 eV": 0.29, "0 to 1.5 eV": 0.28}, "shares_at_the_fermi_level_percent": {"Hg 5d": 1, "the rest": 99}, "states_at_the_fermi_level_per_eV_per_atom_of_its_element": {"Hg 5d": 0.008}}, "structure": {"cell": {"a": 3.298}, "sites": [["Li", "1a", 0, 0, 0], ["Hg", "1b", 0.5, 0.5, 0.5]], "relaxed_in": "r²SCAN", "starting_structure": "a measured one from the Crystallography Open Database"}, "ground_state": {"method": "r²SCAN", "program": "our DFT code", "energy_above_hull_meV_per_atom": 0, "magnetic_order": "none"}, "notes_on_the_results": {"notes": ["Within 1.5 eV of the Fermi level the density of states, per eV and atom and averaged over about 0.1 eV, is highest (0.33) at −0.90 eV. Within 1.5 eV of the Fermi level it is lowest (0.20) at the lower end of that range.", "The rest of the states lies in shells that aren't named, such as most elements' outer s, or in no orbital, as between the atoms. At the Fermi level it is so large that the named shells are a poor description. Most metals' empty p shells aren't projected on, so their neighbours' counts and shares take in part of that weight."]}, "run_times": {"this_property": ["Our DFT code, r²SCAN single point with density of states (2 atoms, 11×11×11 k-mesh, 20×20×20 k-mesh for the density of states): 5 s on 4 vCPUs (AMD EPYC)."]}}